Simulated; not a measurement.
{"formula": "ScRhPdSn", "space_group": "F-43m", "property": "band gap", "method": {"name": "HSE06, without phonons or spin–orbit coupling", "program": "dft", "known_error": "In our tests HSE06 closed several narrow gaps, of up to 0.3 eV, and an optical one of 0.75 eV. A zero can also be false where the real crystal has a lower symmetry."}, "structure": {"cell": {"a": 6.473}, "sites": [["Sc", "4a", 0, 0, 0], ["Rh", "4c", 0.25, 0.25, 0.25], ["Pd", "4d", 0.75, 0.75, 0.75], ["Sn", "4b", 0.5, 0.5, 0.5]], "relaxed_in": "r²SCAN", "starting_structure": "a calculated one from the Alexandria database"}, "values": {"band_gap_eV": 0.0, "band_gap_with_spin_orbit_eV": null}, "ground_state": {"method": "r²SCAN", "program": "dft", "energy_above_hull_meV_per_atom": 44, "band_gap_eV": 0.0, "band_gap_with_spin_orbit_eV": 0.0, "magnetic_order": "none"}, "notes_on_the_results": {"notes": ["HSE06 with spin–orbit coupling wasn't run, since so plain a metal would have no gap with it either."]}, "run_times": {"this_property": ["HSE06 single point with band energies (4 atoms, 6×6×6 k-mesh, bands at 5 k-points): 12 s on 16 vCPUs (AMD EPYC)."]}}